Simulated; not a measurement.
{"formula": "Ba3LaRu2O9", "space_group": "P6_3/mmc", "property": "Mössbauer parameters", "of": {"nucleus": "99Ru"}, "method": {"name": "r²SCAN", "program": "dft", "known_error": "In our tests its isomer shifts missed 11 measured ones by 0.06 mm/s on average, of a range of 1.9."}, "notes": ["The parameters are for atoms at rest. Velocities are for the γ ray of 89.4 keV. The coupling is eQVzz, for the excited level's tabulated quadrupole moment Q of +231 mb (Stone, IAEA, INDC(NDS)-0833, 2021).", "The hyperfine field rests on the calculated magnetic order, leaves out its orbital and dipolar parts, which can be as large, and isn't given as a value. In our tests on two oxides, with parallel spins, it was 0.9 and 2.9 times the measured one.", "The isomer shift is against Ru metal, from the density at the nucleus by a straight line that is fitted to the measured shifts of 11 sites. Four of those are complex ions, which we calculated in salts of our own choice. We haven't compared this nucleus's calculated couplings with measured ones.", "The gradients are those of the magnetic state, whose order, uneven filling of the orbitals or slight distortion can give a site a gradient or an asymmetry that the structure's symmetry forbids.", "The gradient at Ru depends on how its open d shell is filled, which spin–orbit coupling, left out here, can change. In our tests on four salts of Fe with nearly degenerate d orbitals, the splittings were mostly 1.6 to 3 times too large.", "The remaining notes are on the crystal's structure and ground state.", "r²SCAN can choose the wrong magnetic order, or give one to a crystal that really has none."], "caution": "The crystal's structure or ground state is in some doubt; see the notes after the results.", "structure": {"cell": {"a": 5.959, "c": 15.134}, "sites": [["Ba", "2b", 0, 0, 0.25], ["Ba", "4f", "1/3", "2/3", 0.1121], ["La", "2a", 0, 0, 0], ["Ru", "4f", "1/3", "2/3", 0.6654], ["O", "6h", 0.5102, 0.0204, 0.25], ["O", "12k", 0.1777, 0.3554, 0.5965]], "relaxed_in": "r²SCAN", "starting_structure": "a calculated one from the Materials Project"}, "values": {"sites": {"Ru": {"isomer_shift_mm_per_s": -0.06, "quadrupole_coupling_mm_per_s": -0.78, "Vzz_1e21_V_per_m2": -10.1, "asymmetry": 0.07, "Vzz_axis": "along c", "contact_hyperfine_field_T": null}}}, "ground_state": {"method": "r²SCAN", "program": "dft", "energy_above_hull_meV_per_atom": 0, "magnetic_order": "antiferromagnetic"}, "notes_on_the_results": {"notes": ["At Ru the calculation gives a contact hyperfine field of size 43.5 T.", "By Löwdin's projections, Ru's d orbitals hold 6.10 electrons, and dxy + dx²−y² − (dxz + dyz)/2 − dz² is −0.26, with z along the axis of Vzz. These counts move charge from anions to cations, so they compare only between sites with like neighbours, and to about 0.03 electron. A positive imbalance makes Vzz more positive, but uneven p orbitals, which aren't counted, often outweigh it.", "The remaining notes are on the crystal's structure and ground state.", "Without a U, the gap in r²SCAN of a compound with moments on an open d shell can be several times too narrow.", "The ground state leaves out spin–orbit coupling, which is strong on Ru, and can change or remove the moments, and with them the order and any gap."]}, "run_times": {"this_property": ["r²SCAN single point with electric field gradients (60 atoms, 72 k-points, spin-polarised): 2.3 min on 16 vCPUs (AMD EPYC).", "r²SCAN single point (60 atoms, 72 k-points, spin-polarised): 2.5 min on 16 vCPUs (AMD EPYC).", "Together these used 77 vCPU-minutes."]}}